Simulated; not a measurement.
{"material": "amorphous SiO₂/largely crystalline HfO₂ with an oxide layer of 75% Ti and 25% Be", "family": "dipole layers between amorphous silica and largely crystalline hafnia", "design": {"dopant": "Ti", "codopant": "Be", "share": 25}, "added_cations_1e14_per_cm2": {"Be": 1.81, "Ti": 5.44}, "method": "Learned potentials made this structure. NEP89 quenched the two films, and PET-MAD relaxed them, and then, with every mass set to 25 u, melted the middle of the stack at 5000 K, held it at 3200 K for 4.5 ps, cooled it to 1400 K in 9 ps and then to 100 K, and relaxed it. r²SCAN at 500 eV (PAW, Γ point, dipole correction) then relaxed it for up to 12 steps, towards 0.12 eV/Å. Atoms tagged 0 stayed where the potentials put them, and those tagged 2 moved as one body. The undoped stacks' and crystalline oxides' values were calculated beforehand in the DFT code, with the same PAW files. A threshold shift is the vacuum step of a blank, which is the same stack with a layer of HfO₂, less this stack's.", "check_against_measurements": "This method missed its check: for six elements, differences between mean shifts were 0.32 V off, where 0.25 was allowed and predicting no change gives 0.44. That supports a large change's direction, and not its size. The other quantities are unchecked. No measured shift was compared for Be. Measured with Ti alone, in other stacks: about +0.25 V for 1 nm of its oxide (Maeng et al., Applied Physics Letters 96, 082905, 2010).", "limits": "There is no silicon channel, gate metal or fixed charge, and the layer was put at the interface by hand. The potentials have no explicit long-range electrostatics. PET-MAD's energies favour large dipoles more than r²SCAN's do, so it probably exaggerates differences between layers. The slab's free faces can set its gap. The melt's height is fixed by an assumed volume for each oxide, which the added thickness mostly repeats.", "note": "This is one small glass. Its step scatters from glass to glass by 0.6 to 1.2 V, depending on the layer, so only the mean of many is a prediction. A state's shares are as the DFT code divides it among the atoms, and another division would give other shares.", "zero_of_the_shifts": "The blank only adds HfO₂ to HfO₂, which should shift nothing, yet its vacuum step lies 0.26 ± 0.05 V from that of the stack with no layer, for an unknown cause. So the zero of these shifts is unsure by about that much, and those from the blank were mostly more negative than the measured ones. This layer's mean shift is negative from the blank and positive from the stack with no layer, so the calculation doesn't show which way it moves a threshold.", "threshold_shift_of_all_cells_V": {"mean": -0.066, "standard_error": 0.066, "cells": 126, "mean_from_the_stack_with_no_layer": 0.199}, "r2SCAN": {"vacuum_step_hafnia_less_silica_eV": -1.135, "slab_gap_eV": 2.714, "highest_filled_state_shares": {"O": 0.94, "Si": 0.0, "Hf": 0.02, "Ti": 0.01, "Be": 0.02}, "lowest_empty_state_shares": {"O": 0.2, "Si": 0.02, "Hf": 0.0, "Ti": 0.78, "Be": 0.0}, "threshold_shift_V": -0.454, "largest_force_left_eV_per_angstrom": 0.12, "dopants": {"Be": {"effective_coordination_number": 3.78, "oxygen_bond_angstrom": 1.623, "share_of_its_oxygens_on_Si": 0.17, "share_of_its_oxygens_on_Hf": 0.67}, "Ti": {"effective_coordination_number": 3.97, "oxygen_bond_angstrom": 1.844, "share_of_its_oxygens_on_Si": 0.43, "share_of_its_oxygens_on_Hf": 0.52}}, "Si_O_Si_bridges": 41, "oxygens_on_one_Si": 14, "O_O_bonds": 0}, "structure_from_the_learned_potentials": {"cell_angstrom": [10.5, 10.5, 29.0], "elements": "O Si O O Si O O O O O O O Si Si O O Si Si O O Si O O O O O O Si Si O Si Si O Si Si Si O Si O O O Si Si O O O O O Si Si O O Si Si O O O O O O Si O O O O Si O O O O Si O O O O Hf O O Hf O O O O O O O Hf O O O O O O Hf O O O O Hf O O O Hf Hf O O Hf Hf O O O O O O O O Hf O Hf O Hf Hf O Hf O Hf O Hf O Hf Hf O Hf O O Hf O Hf Hf O O Hf O Hf Ti Ti O O O O Ti Be Ti O Ti O Ti O O Be O O O O O O", "tags": "1110101000100111000001001001111110110001010111110001001000010100101100101222221122111122212121221122121111222111111212221222212121112121222112111111111111111111111111", "positions_angstrom": [[3.104, 4.913, 10.504], [3.209, 9.633, 12.15], [10.073, 2.089, 11.373], [10.174, 3.996, 5.463], [7.987, 0.42, 14.148], [6.128, 1.006, 5.941], [5.789, 1.206, 10.581], [4.032, 7.667, 8.564], [0.287, 7.834, 7.779], [8.171, 8.088, 8.129], [5.663, 7.992, 15.318], [9.475, 1.37, 5.854], [5.433, 10.312, 6.835], [2.906, 3.632, 9.493], [10.014, 8.809, 10.089], [8.252, 0.704, 12.56], [9.619, 8.668, 8.529], [2.504, 10.096, 7.097], [2.319, 4.42, 5.842], [2.261, 8.677, 6.295], [0.765, 8.012, 6.234], [6.865, 6.982, 10.217], [1.303, 0.606, 6.724], [10.314, 9.224, 5.624], [10.354, 7.134, 11.909], [5.412, 8.695, 6.518], [7.575, 3.194, 5.765], [2.061, 6.488, 14.758], [5.668, 8.824, 13.906], [3.807, 2.378, 9.883], [6.491, 6.689, 11.768], [8.472, 1.759, 11.356], [10.064, 4.393, 10.168], [4.936, 7.294, 7.26], [4.44, 1.787, 11.23], [0.525, 3.289, 10.884], [6.409, 2.52, 8.067], [6.594, 1.3, 9.128], [6.242, 6.45, 7.707], [1.438, 2.972, 9.56], [8.523, 5.543, 8.687], [0.694, 8.178, 11.04], [10.264, 0.127, 6.508], [8.083, 1.298, 9.822], [10.088, 4.565, 13.701], [4.146, 9.092, 13.372], [5.281, 5.602, 12.028], [6.395, 8.02, 12.668], [9.132, 2.937, 6.172], [0.816, 5.0, 6.095], [6.099, 10.469, 8.318], [1.83, 7.581, 10.029], [6.217, 2.586, 6.442], [9.75, 4.507, 8.561], [10.43, 3.048, 16.041], [9.269, 3.171, 7.776], [0.504, 5.069, 7.693], [4.152, 6.164, 6.384], [0.719, 6.55, 5.531], [1.61, 9.223, 11.949], [3.755, 4.588, 6.614], [6.421, 3.892, 14.357], [2.544, 9.824, 8.689], [3.454, 4.271, 8.178], [3.9, 8.987, 10.808], [7.463, 6.754, 8.7], [9.176, 9.938, 14.662], [6.529, 10.176, 14.19], [3.888, 0.28, 6.694], [4.923, 3.544, 6.116], [3.065, 8.504, 9.514], [9.679, 10.195, 7.971], [3.642, 2.513, 17.795], [2.685, 2.378, 21.517], [10.459, 2.369, 21.712], [4.089, 7.619, 22.007], [2.717, 0.621, 23.468], [7.969, 0.621, 23.468], [5.013, 1.001, 17.58], [4.019, 0.661, 19.662], [10.453, 5.866, 21.716], [7.963, 4.12, 23.483], [9.022, 6.098, 17.609], [6.188, 3.598, 19.275], [1.007, 0.452, 16.467], [2.28, 2.584, 14.556], [9.336, 4.116, 22.007], [2.713, 4.118, 23.478], [0.278, 0.614, 23.527], [1.557, 5.208, 15.632], [2.676, 5.864, 21.52], [4.163, 9.015, 17.717], [7.926, 5.864, 21.522], [10.379, 7.464, 18.329], [7.936, 2.38, 21.522], [10.46, 9.364, 21.708], [0.823, 8.167, 16.778], [3.946, 7.575, 19.964], [1.427, 2.369, 23.099], [7.966, 7.617, 23.472], [9.132, 7.826, 19.896], [5.524, 7.624, 23.537], [2.993, 9.284, 19.39], [9.41, 6.344, 13.458], [4.647, 3.104, 12.239], [0.792, 5.539, 18.591], [4.089, 4.12, 22.007], [6.678, 2.372, 23.104], [5.206, 9.369, 21.715], [9.038, 3.87, 19.695], [9.082, 0.645, 19.891], [7.965, 1.764, 15.098], [5.86, 2.673, 16.759], [3.509, 4.154, 19.753], [5.918, 5.788, 16.851], [0.274, 7.617, 23.532], [4.969, 4.206, 17.916], [5.529, 0.62, 23.53], [9.341, 7.615, 22.004], [5.522, 4.12, 23.536], [7.943, 9.34, 19.229], [4.095, 0.622, 22.003], [2.714, 7.617, 23.474], [6.673, 5.869, 23.107], [5.21, 2.373, 21.714], [10.438, 0.784, 18.199], [5.202, 5.872, 21.721], [2.525, 2.246, 19.438], [2.684, 9.368, 21.519], [2.578, 6.045, 19.436], [0.435, 9.251, 15.218], [1.554, 0.334, 19.302], [1.426, 9.364, 23.099], [9.471, 9.504, 17.94], [7.936, 9.367, 21.52], [9.819, 4.173, 17.887], [0.272, 4.116, 23.533], [9.346, 0.616, 22.002], [6.676, 9.369, 23.101], [6.688, 0.526, 18.716], [8.408, 6.996, 15.063], [1.422, 5.864, 23.103], [4.106, 0.518, 15.914], [7.707, 2.331, 19.431], [2.462, 0.962, 15.344], [6.442, 4.111, 12.679], [1.589, 3.668, 12.097], [7.573, 3.062, 11.739], [8.902, 2.069, 17.731], [3.151, 7.345, 15.571], [4.527, 7.454, 16.722], [6.951, 3.198, 15.679], [7.542, 6.692, 16.642], [3.722, 5.956, 17.804], [3.273, 4.575, 12.22], [7.16, 8.089, 17.79], [0.885, 3.776, 14.731], [2.759, 5.83, 13.421], [0.747, 7.365, 14.314], [8.875, 2.574, 16.123], [8.158, 3.983, 16.435], [0.812, 2.725, 18.598], [3.493, 0.745, 12.019], [7.687, 5.757, 12.44], [1.924, 10.176, 14.25], [1.526, 7.88, 19.417]]}, "structure_after_r2SCAN": {"cell_angstrom": [10.5, 10.5, 29.0], "elements": "O Si O O Si O O O O O O O Si Si O O Si Si O O Si O O O O O O Si Si O Si Si O Si Si Si O Si O O O Si Si O O O O O Si Si O O Si Si O O O O O O Si O O O O Si O O O O Si O O O O Hf O O Hf O O O O O O O Hf O O O O O O Hf O O O O Hf O O O Hf Hf O O Hf Hf O O O O O O O O Hf O Hf O Hf Hf O Hf O Hf O Hf O Hf Hf O Hf O O Hf O Hf Hf O O Hf O Hf Ti Ti O O O O Ti Be Ti O Ti O Ti O O Be O O O O O O", "tags": "1110101000100111000001001001111110110001010111110001001000010100101100101222221122111122212121221122121111222111111212221222212121112121222112111111111111111111111111", "positions_angstrom": [[3.026, 4.86, 10.483], [3.165, 9.584, 12.14], [10.065, 2.014, 11.353], [10.174, 3.996, 5.463], [7.935, 0.317, 14.07], [6.128, 1.006, 5.941], [5.776, 1.199, 10.566], [4.032, 7.667, 8.564], [0.287, 7.834, 7.779], [8.171, 8.088, 8.129], [5.626, 7.843, 15.228], [9.475, 1.37, 5.854], [5.433, 10.312, 6.835], [2.869, 3.589, 9.456], [10.0, 8.803, 10.088], [8.206, 0.597, 12.485], [9.619, 8.668, 8.529], [2.504, 10.096, 7.097], [2.319, 4.42, 5.842], [2.261, 8.677, 6.295], [0.765, 8.012, 6.234], [6.851, 6.966, 10.2], [1.303, 0.606, 6.724], [10.314, 9.224, 5.624], [10.34, 7.032, 11.813], [5.412, 8.695, 6.518], [7.575, 3.194, 5.765], [1.996, 6.399, 14.677], [5.612, 8.737, 13.862], [3.764, 2.33, 9.85], [6.447, 6.633, 11.726], [8.464, 1.694, 11.331], [10.057, 4.346, 10.165], [4.936, 7.294, 7.26], [4.402, 1.735, 11.195], [0.507, 3.216, 10.85], [6.409, 2.52, 8.067], [6.594, 1.3, 9.128], [6.242, 6.45, 7.707], [1.405, 2.917, 9.509], [8.523, 5.543, 8.687], [0.678, 8.119, 10.995], [10.264, 0.127, 6.508], [8.082, 1.269, 9.795], [10.046, 4.462, 13.565], [4.09, 9.026, 13.36], [5.247, 5.536, 11.956], [6.333, 7.965, 12.61], [9.132, 2.937, 6.172], [0.816, 5.0, 6.095], [6.099, 10.469, 8.318], [1.815, 7.546, 9.977], [6.217, 2.586, 6.442], [9.75, 4.507, 8.561], [10.384, 2.911, 15.894], [9.269, 3.171, 7.776], [0.504, 5.069, 7.693], [4.152, 6.164, 6.384], [0.719, 6.55, 5.531], [1.574, 9.161, 11.913], [3.755, 4.588, 6.614], [6.356, 3.818, 14.292], [2.544, 9.824, 8.689], [3.454, 4.271, 8.178], [3.874, 8.944, 10.808], [7.463, 6.754, 8.7], [9.131, 9.85, 14.588], [6.479, 10.081, 14.152], [3.888, 0.28, 6.694], [4.923, 3.544, 6.116], [3.048, 8.49, 9.501], [9.679, 10.195, 7.971], [3.578, 2.355, 17.657], [2.611, 2.216, 21.384], [10.385, 2.207, 21.579], [4.015, 7.457, 21.874], [2.643, 0.458, 23.335], [7.895, 0.459, 23.336], [4.963, 0.85, 17.475], [3.968, 0.505, 19.519], [10.379, 5.704, 21.583], [7.889, 3.958, 23.35], [8.972, 5.957, 17.491], [6.117, 3.407, 19.146], [0.977, 0.313, 16.384], [2.293, 2.511, 14.506], [9.262, 3.954, 21.875], [2.639, 3.956, 23.345], [0.204, 0.452, 23.394], [1.468, 5.106, 15.514], [2.603, 5.701, 21.387], [4.126, 8.852, 17.61], [7.852, 5.702, 21.389], [10.333, 7.32, 18.208], [7.862, 2.218, 21.389], [10.386, 9.202, 21.576], [0.768, 8.028, 16.657], [3.891, 7.411, 19.832], [1.353, 2.206, 22.967], [7.892, 7.455, 23.34], [9.072, 7.675, 19.763], [5.451, 7.462, 23.404], [2.936, 9.12, 19.264], [9.396, 6.248, 13.364], [4.615, 3.049, 12.195], [0.741, 5.39, 18.465], [4.015, 3.958, 21.874], [6.604, 2.21, 22.971], [5.132, 9.206, 21.583], [8.976, 3.717, 19.562], [9.025, 0.491, 19.767], [7.914, 1.669, 14.991], [5.804, 2.523, 16.632], [3.461, 3.995, 19.623], [5.874, 5.657, 16.755], [0.201, 7.455, 23.399], [4.918, 4.048, 17.787], [5.455, 0.458, 23.397], [9.267, 7.453, 21.872], [5.448, 3.958, 23.403], [7.896, 9.189, 19.099], [4.021, 0.46, 21.871], [2.64, 7.455, 23.342], [6.599, 5.707, 22.975], [5.136, 2.211, 21.582], [10.394, 0.634, 18.102], [5.128, 5.71, 21.588], [2.473, 2.095, 19.308], [2.61, 9.205, 21.386], [2.526, 5.884, 19.304], [0.389, 9.165, 15.135], [1.503, 0.185, 19.204], [1.352, 9.202, 22.967], [9.429, 9.357, 17.821], [7.862, 9.205, 21.387], [9.775, 4.037, 17.767], [0.198, 3.954, 23.401], [9.272, 0.454, 21.869], [6.602, 9.207, 22.969], [6.647, 0.379, 18.582], [8.399, 6.907, 14.969], [1.348, 5.702, 22.971], [4.059, 0.351, 15.819], [7.66, 2.173, 19.299], [2.43, 0.872, 15.272], [6.412, 4.048, 12.616], [1.575, 3.559, 12.069], [7.584, 3.007, 11.721], [8.867, 1.914, 17.605], [3.089, 7.24, 15.497], [4.488, 7.292, 16.632], [6.903, 3.074, 15.581], [7.501, 6.56, 16.528], [3.66, 5.789, 17.669], [3.238, 4.497, 12.185], [7.108, 7.953, 17.667], [0.839, 3.657, 14.601], [2.72, 5.772, 13.345], [0.703, 7.285, 14.208], [8.832, 2.443, 16.021], [8.104, 3.837, 16.349], [0.766, 2.577, 18.477], [3.464, 0.693, 11.992], [7.639, 5.701, 12.395], [1.866, 10.112, 14.16], [1.478, 7.722, 19.284]]}, "run_times": ["melt and quench of 2 cells with the learned potential PET-MAD, 64 runs (166 atoms): 2,324 to 5,666 s each on 4 vCPUs (AMD EPYC, Intel Xeon).", "r²SCAN relaxation, 128 runs (166 atoms): 115 to 806 s each on 16 vCPUs (AMD EPYC, Intel Xeon).", "HSE06 single point, 4 runs (166 atoms): 637 to 804 s each on 16 vCPUs (AMD EPYC, Intel Xeon)."]}